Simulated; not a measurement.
{"formula": "Rb3WCl7", "space_group": "P4/mbm", "property": "altermagnetism and spin splitting", "method": {"name": "r²SCAN+U+rVV10 (U = 3 eV on W)", "program": "dft", "known_error": "Its classing of a given order agreed with a second analysis for all 137 antiferromagnets in our tests, so it is as sure as the calculated order and structure."}, "notes": ["The values leave out spin–orbit coupling.", "The remaining notes are on the crystal's structure and ground state.", "The magnetic orders were compared without spin–orbit coupling, which is strong on W, and can change which is lowest.", "r²SCAN+U+rVV10 can choose the wrong magnetic order, or give one to a crystal that really has none."], "caution": "Some of these results are doubtful; see the notes after them.", "values": {"is_altermagnet": false, "largest_spin_moment_within_a_sphere_μB": 1.25, "best_other_order_less_best_altermagnet_meV_per_magnetic_atom": -0.5}, "structure": {"cell": {"a": 9.787, "c": 6.832}, "sites": [["Rb", "2a", 0, 0, 0], ["Rb", "4h", 0.1779, 0.6779, 0.5], ["W", "2d", 0, 0.5, 0], ["Cl", "2b", 0, 0, 0.5], ["Cl", "4g", 0.1747, 0.6747, 0], ["Cl", "8k", 0.3803, 0.8803, 0.2486]], "relaxed_in": "r²SCAN+U+rVV10 (U = 3 eV on W)", "starting_structure": "a guess, made by putting other elements into a known structure and scaling its cell"}, "ground_state": {"method": "r²SCAN+U+rVV10", "program": "dft", "energy_above_hull_meV_per_atom": 45, "magnetic_order": "antiferromagnetic"}, "notes_on_the_results": {"notes": ["In the calculated order, spins are opposed in all of the W–W pairs at 6.83 Å and in all at 6.92 Å. The real crystal's pattern can be another.", "It isn't an altermagnet, since a translation takes one spin's atoms to the other's, which makes the two spins' bands the same at every k-point. Of the orders that were searched, the best altermagnet lies within 0.5 meV per W of it, which is too close to rank. That compares the best order of each sort on the structure and k-points of the search's rougher runs, and so leaves out what each gains by relaxing.", "The remaining notes are on the crystal's structure and ground state.", "The gap in r²SCAN+U+rVV10 may be too narrow, but a U on Mo or W can also open a gap in a crystal that is really a metal."]}}